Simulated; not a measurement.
{"subject": "InGaZnO₄ with Ti on 6.25% of the Zn sites (7.7×10²⁰ cm⁻³)", "series": ["Dopants on 6.25% of the Zn sites of InGaZnO₄ (7.7×10²⁰ cm⁻³)", "Ti on Zn in InGaZnO₄"], "host": {"name": "InGaZnO₄", "space_group": "R3m", "conventional_vectors_ang": {"a": [-1.655, 2.867, 0.0], "b": [3.311, 0.0, 0.0], "c": [0.0, 0.0, -25.765]}, "about": "Its lattice was relaxed beforehand in our DFT code, with r²SCAN. It's a crystal with its Ga and Zn in separate layers. Real IGZO has those mixed, and in transistors is mostly amorphous.", "conduction_edge_at": "Γ", "valence_edge_at": "0.33 of the way from Γ to Z"}, "cell": {"about": "One neutral dopant in a periodic cell with the undoped lattice, so the dopants form an ordered array, all of them substitutional, with no pairs, clusters or compensating defects. It doesn't show whether so much can be dissolved, or how much of it would be active in a real sample. In particular, one neutral dopant can't form a negative DX centre by taking another's electron.", "formula": "Zn15In16Ga16O64Ti", "nearest_dopants_apart_ang": 11.5, "vectors_ang": [[-6.621, 3.823, 8.588], [6.621, 3.823, 8.588], [0.0, 7.646, -8.588]]}, "structure": {"method": "r²SCAN in VASP 6.6.1 (our patched build), on a k-mesh of 3×3×3, through Γ, with our own optimiser. PBEsol first relaxed 6 starts with no symmetry in a cell of 63 atoms: the dopant on its site, with its neighbours moved out or in, with a bond broken in either of two ways, and shaken. r²SCAN then relaxed the lowest few there, each with the symmetry that it nearly had, and the best once more with no symmetry and a bond stretched. That search was repeated in a cell of 28 atoms, where free electrons cost more, and its best form, if new, was tried too. The lowest, and up to five others that might be lower at this concentration, were then relaxed in this cell. A form with less symmetry is taken only if it's lower by about 0.03 eV. In r²SCAN, a dopant whose valence differs from the replaced atom's began with a moment, and unless one is given lost it, or was lower without it. A hybrid's own relaxation, which wasn't run, might trap a carrier that this leaves free.", "known_error": "The search can miss a lower form for a dopant with two or more spare electrons. ", "site": "Zn site, beside 4 O", "point_group": "3m", "keeps_the_site's_symmetry": true, "dopant's_move_ang": 0.03, "bonds_ang": ["O 1.856", "O 1.856", "O 1.856", "O 1.858"], "the_replaced_atom's_bonds_ang": ["O 1.969", "O 1.993", "O 1.993", "O 1.993"], "atoms_near_the_dopant_ang": ["Ti 0.000 0.000 0.000", "O 1.566 -0.904 0.419", "O -1.566 -0.904 0.419", "O 0.000 1.808 0.419", "O 0.000 0.000 -1.858", "O 0.000 0.000 2.324", "Ga 1.656 -0.956 2.597", "Ga -1.657 -0.956 2.597", "Ga 0.000 1.913 2.597", "Zn 1.702 2.902 -0.045", "Zn -1.662 -2.925 -0.045", "Zn -1.702 2.902 -0.045", "Zn -3.364 0.023 -0.045", "Zn 1.662 -2.925 -0.045", "Zn 3.365 0.023 -0.045", "In 1.687 -0.974 -3.099", "In -1.687 -0.974 -3.099", "In 0.000 1.948 -3.099", "O 1.642 2.854 -2.001", "O -1.650 -2.849 -2.001", "O -1.642 2.854 -2.001", "O -3.292 -0.005 -2.001", "O 1.650 -2.849 -2.001", "O 3.292 -0.005 -2.001", "O 0.000 -3.833 0.519", "O 3.320 1.917 0.519", "O -3.320 1.917 0.519", "O -1.655 -2.823 2.412", "O 1.617 2.844 2.412", "O -3.272 -0.022 2.412", "O -1.617 2.844 2.412", "O 1.655 -2.823 2.412", "O 3.272 -0.022 2.412"]}, "lattice_strain": {"method": "r²SCAN in VASP 6.6.1 (our patched build): the doped cell's stress, less the undoped cell's and corrected for the plane waves' cutoff and the forces left on its atoms, over the host's stiffness. This is the strain that would free the cell, to first order, averaged over the dopant's orientations. It includes the free carriers' own effect. The bands below are at the undoped lattice, and the gap's further change is the undoped host's under this strain, in r²SCAN.", "known_error": "Against measured lattices, for 17 dopants in Si, Ge, diamond, GaAs, GaSb and two oxides, the median error in the strain over the dopants' density was 0.25 Å³, or 9%, with every sign right, which passed our check. In those oxides, Nb's in SrTiO₃ was 1% too large, and Sn's in In₂O₃ 37% too small. It has no layered host.", "mean_linear_strain_percent": 0.26, "by_axis_percent": {"across c": 0.22, "along c": 0.341}, "linear_strain_over_the_dopants'_density_ang3": 3.39, "gap's_further_change_eV": -0.032}, "bands": {"method": "Each method is a self-consistent run in VASP 6.6.1 (our patched build) on the structure above, with a Gaussian smearing of 0.08 eV and no spin–orbit coupling. Our own script unfolds its orbitals by projecting them on the host's Bloch states. A doped cell's band edge is where most of the weight of the host's edge state has gone, so the dopant's own states may lie in the gap beyond it. Where the dopant splits degenerate states, an edge or valley is the mean of those that fold onto one k-point of the cell. Changes are from the same cell with no dopant, and an edge's own shift is against the mean potential at the cores of the host's atoms beyond the dopant's neighbours. A share on an atom is that of the weight within all the atoms' spheres. Carriers count as free where over half of their orbital (or 35%, if that gives a whole number of them) lies on the host's few states nearest the edge, or nearly all on its nearest dozen, and the edge itself holds some. Two filled orbitals that share one such state evenly count as one. The plane waves reach 430 eV, with the PAW files Ga_d_GW, In_d_GW, O_GW, Ti_sv and Zn_GW. The undoped host's Fermi surface for that many carriers comes from fine k-meshes of its primitive cell, in the same method, at 0 K, and gives the rigid bands' values. The unfolded band's shift and slope at one pair of k-points then give the values with the dopant, and those with the same carriers in a uniform background in its place. Those points lie away from the array's Bragg planes, on HSE06's surface for the nearest of 0.5, 1, 2 or 3 carriers in the cell. An ordered array also slows an orbital just by mixing in the host's states that it folds nearby, as a random alloy wouldn't. So the slope is divided by that which the same mixture of up to 14 of the nearest would have in the rigid bands. The Fermi level and the edges keep the array's repulsion between those states, except among nearly level ones, whose mean is taken. The optical mass is ne²/ε₀ωp², with ωp unscreened, so a measured plasma edge lies lower by about √ε∞. It has no enhancement by phonons. None of these functionals has the carriers' dynamical screening, which narrows a real doped crystal's gap, and only the hybrid has part of their exchange. The absorption edge is the lowest vertical transition that the carriers don't block, whether or not it's allowed, with no excitons or band tails. The band that holds no carriers is taken to shift as its edge does. The array folds host states near the conduction edge onto each other, and the dopant's self-consistent potential mixes them. The scattering potential is the root-mean-square matrix element between those that first become nearly level, about 1.09 eV from the edge and 0.60 Å⁻¹ apart, times the cell's volume. Where a second band is nearly level at the same wavevector, the mean includes the element with it too, which may be zero by symmetry. In the Born approximation the rate of scattering between them goes as its square. It isn't a mobility, and says nothing of scattering between other states. It's left out where the dopant mixes them strongly with further levels. Levels are from the doped cell's valence edge, and their ranges are over the k-points that were run. The dopant's own are the states with over a quarter of their weight on it, within the energies that were looked at.", "known_error": "The masses missed our check against measured plasma energies: for 10 pairs of host and dopant, HSE06's median error was 32%, and the meta-GGAs' 19 to 34%. In HSE06, Mo in In₂O₃ got no mass, and counts as a miss. P in Ge was within 1%, Sn in In₂O₃ about 10% too light, C in GaAs 45% too heavy, and Nb in SrTiO₃ 65% too light. Two labs' masses for Al in ZnO themselves differ by a factor of 1.8. The rise of the absorption edge, or of the Fermi level over the valence edge, missed our check: for 10 donors in oxides and GaN, HSE06's was always above the measured one, by a median of 0.24 eV, or 82%, and the meta-GGAs' by 0.23 to 0.29 eV. It had the right order in 39 of the 41 pairs of one lab's samples that differ by over 0.05 eV. The gap's narrowing by carriers missed our check: for Si in β-Ga₂O₃ and Zn in GaAs, HSE06 gave only about 12% of that inferred from measurements, and the meta-GGAs about 5%. In our tests on F in ZnO and Al in Si, a cutoff of 620 eV with finer grids moved the meta-GGAs' change of gap, Fermi level and mass by at most 1%. For Al in 54 atoms of Si, a finer k-mesh moved HSE06's by 3%, 1% and under 1%. The array's shape matters. For 147 dopants in two shapes of cell, scaled to one concentration, r²SCAN's change of gap differed by a median of 0.012 eV (28% of it), and for one in ten by over 0.04 eV, or more than its own size. Between two shapes of cell, for 120 donors and acceptors in r²SCAN, the dopant's effect on the Fermi level differed by a median of 0.006 eV (2% of its depth), and for one in ten by over 0.04 eV (9%). Its effect on the mass differed by under 4% of the mass for nine in ten.", "r²SCAN, a meta-GGA": {"k_mesh": "3×3×3, through Γ", "spin": "It was run without spin.", "outcome": "Each dopant gives 2 free electrons to the host's conduction band, or 1.5×10²¹ cm⁻³.", "undoped_gap_eV": 1.746, "gap_change_eV": 0.048, "conduction_edge": {"shift_eV": -0.023, "weight_kept_percent": 99, "on_the_dopant_percent": 0.3}, "valence_edge": {"shift_eV": -0.071, "weight_kept_percent": 78, "on_the_dopant_percent": 0.2}, "free_electrons": {"with_the_dopant": {"fermi_level_above_the_conduction_edge_eV": 1.374, "fermi_level_above_the_valence_edge_eV": 3.168, "absorption_edge's_rise_eV": 1.441, "optical_mass_in_electron_masses": 0.526, "unscreened_plasma_energy_eV": 2.01}, "undoped_in_a_uniform_background": {"gap_change_eV": 0.0, "fermi_level_above_the_conduction_edge_eV": 1.423, "absorption_edge's_rise_eV": 1.442, "optical_mass_in_electron_masses": 0.495, "unscreened_plasma_energy_eV": 2.07}, "undoped_with_rigid_bands": {"fermi_level_above_the_conduction_edge_eV": 1.415, "absorption_edge's_rise_eV": 1.434, "optical_mass_in_electron_masses": 0.496, "optical_mass_by_axis": {"across c": 0.457, "along c": 0.598}, "unscreened_plasma_energy_eV": 2.06, "states_at_the_fermi_level_per_eV_cm3": 2.2e+21}}, "band_at_the_fermi_surface": {"slope_over_the_undoped_band's": 0.94, "with_only_the_seven_nearest_put_down_to_the_array": 0.94, "with_the_array's_own_slowing": 0.94, "weight_kept_percent": 91, "on_the_dopant_percent": 4.4, "mostly_in_its_shell": "d", "on_the_replaced_atom_when_undoped_percent": 0.5}, "scattering_potential_for_electrons_eV_ang3": 16.0, "dopant's_own_levels": [{"shell": "d", "lies": "in the conduction band", "mean_eV": 3.5, "range_eV": [3.41, 3.54], "filled_percent": 0, "on_the_dopant_percent": 69}, {"shell": "d", "lies": "in the conduction band", "mean_eV": 3.56, "range_eV": [3.53, 3.59], "filled_percent": 0, "on_the_dopant_percent": 75}, {"shell": "d", "lies": "in the conduction band", "mean_eV": 4.64, "range_eV": [4.5, 4.76], "filled_percent": 0, "on_the_dopant_percent": 59}], "energies_looked_at_eV": [-1.2, 5.3], "notes": ["The dopant's effect on the Fermi level's depth is uncertain, as another method's note shows."]}, "TASK, a meta-GGA made for band gaps": {"k_mesh": "3×3×3, through Γ", "spin": "It was run without spin.", "outcome": "Each dopant gives 2 free electrons to the host's conduction band, or 1.5×10²¹ cm⁻³.", "undoped_gap_eV": 2.672, "gap_change_eV": 0.01, "conduction_edge": {"shift_eV": -0.063, "weight_kept_percent": 99, "on_the_dopant_percent": 0.3}, "valence_edge": {"shift_eV": -0.073, "weight_kept_percent": 80, "on_the_dopant_percent": 0.2}, "free_electrons": {"with_the_dopant": {"fermi_level_above_the_conduction_edge_eV": 1.279, "fermi_level_above_the_valence_edge_eV": 3.962, "absorption_edge's_rise_eV": 1.316, "optical_mass_in_electron_masses": 0.6, "unscreened_plasma_energy_eV": 1.88}, "undoped_in_a_uniform_background": {"gap_change_eV": -0.039, "fermi_level_above_the_conduction_edge_eV": 1.341, "absorption_edge's_rise_eV": 1.328, "optical_mass_in_electron_masses": 0.501, "unscreened_plasma_energy_eV": 2.05}, "undoped_with_rigid_bands": {"fermi_level_above_the_conduction_edge_eV": 1.326, "absorption_edge's_rise_eV": 1.352, "optical_mass_in_electron_masses": 0.505, "optical_mass_by_axis": {"across c": 0.455, "along c": 0.647}, "unscreened_plasma_energy_eV": 2.05, "states_at_the_fermi_level_per_eV_cm3": 2.2e+21}}, "band_at_the_fermi_surface": {"slope_over_the_undoped_band's": 0.84, "with_only_the_seven_nearest_put_down_to_the_array": 0.84, "with_the_array's_own_slowing": 0.84, "weight_kept_percent": 71, "on_the_dopant_percent": 16.0, "mostly_in_its_shell": "d", "on_the_replaced_atom_when_undoped_percent": 0.5}, "scattering_potential_for_electrons_eV_ang3": 18.0, "dopant's_own_levels": [{"shell": "d", "lies": "in the conduction band", "mean_eV": 4.12, "range_eV": [4.09, 4.15], "filled_percent": 5, "on_the_dopant_percent": 74}, {"shell": "d", "lies": "in the conduction band", "mean_eV": 4.16, "range_eV": [4.12, 4.26], "filled_percent": 2, "on_the_dopant_percent": 76}, {"shell": "d", "lies": "in the conduction band", "mean_eV": 5.33, "range_eV": [5.12, 5.52], "filled_percent": 0, "on_the_dopant_percent": 54}, {"shell": "d", "lies": "in the conduction band", "mean_eV": 5.97, "range_eV": [5.82, 6.18], "filled_percent": 0, "on_the_dopant_percent": 40}], "energies_looked_at_eV": [-1.1, 6.2], "notes": ["The dopant's effect on the Fermi level's depth is uncertain. Against the uniform background it's -0.06 eV by the sampled k-points, but -0.09 eV by the two cells' own k-meshes, of a depth of 1.28 eV."]}, "LAK, a meta-GGA made for gaps and bonding": {"k_mesh": "3×3×3, through Γ", "spin": "It was run without spin.", "outcome": "Each dopant gives 2 free electrons to the host's conduction band, or 1.5×10²¹ cm⁻³.", "undoped_gap_eV": 1.978, "gap_change_eV": 0.059, "conduction_edge": {"shift_eV": -0.011, "weight_kept_percent": 99, "on_the_dopant_percent": 0.3}, "valence_edge": {"shift_eV": -0.07, "weight_kept_percent": 79, "on_the_dopant_percent": 0.2}, "free_electrons": {"with_the_dopant": {"fermi_level_above_the_conduction_edge_eV": 1.343, "fermi_level_above_the_valence_edge_eV": 3.38, "absorption_edge's_rise_eV": 1.421, "optical_mass_in_electron_masses": 0.533, "unscreened_plasma_energy_eV": 1.99}, "undoped_in_a_uniform_background": {"gap_change_eV": 0.02, "fermi_level_above_the_conduction_edge_eV": 1.39, "absorption_edge's_rise_eV": 1.43, "optical_mass_in_electron_masses": 0.494, "unscreened_plasma_energy_eV": 2.07}, "undoped_with_rigid_bands": {"fermi_level_above_the_conduction_edge_eV": 1.387, "absorption_edge's_rise_eV": 1.406, "optical_mass_in_electron_masses": 0.495, "optical_mass_by_axis": {"across c": 0.456, "along c": 0.596}, "unscreened_plasma_energy_eV": 2.07, "states_at_the_fermi_level_per_eV_cm3": 2.2e+21}}, "band_at_the_fermi_surface": {"slope_over_the_undoped_band's": 0.93, "with_only_the_seven_nearest_put_down_to_the_array": 0.93, "with_the_array's_own_slowing": 0.93, "weight_kept_percent": 89, "on_the_dopant_percent": 6.1, "mostly_in_its_shell": "d", "on_the_replaced_atom_when_undoped_percent": 0.5}, "scattering_potential_for_electrons_eV_ang3": 14.0, "dopant's_own_levels": [{"shell": "d", "lies": "in the conduction band", "mean_eV": 3.64, "range_eV": [3.57, 3.69], "filled_percent": 1, "on_the_dopant_percent": 65}, {"shell": "d", "lies": "in the conduction band", "mean_eV": 3.7, "range_eV": [3.61, 3.76], "filled_percent": 0, "on_the_dopant_percent": 71}, {"shell": "d", "lies": "in the conduction band", "mean_eV": 4.75, "range_eV": [4.66, 4.91], "filled_percent": 0, "on_the_dopant_percent": 54}, {"shell": "d", "lies": "in the conduction band", "mean_eV": 5.45, "range_eV": [5.24, 5.76], "filled_percent": 0, "on_the_dopant_percent": 35}], "energies_looked_at_eV": [-1.2, 5.5], "notes": ["The dopant's effect on the Fermi level's depth is uncertain, as another method's note shows."]}, "no_result": {"HSE06": "It wasn't run in this cell."}, "agreement": "The methods agree on the number of free carriers. At the undoped lattice the gap widens in r²SCAN and LAK, and changes by no more than 0.01 eV in TASK. Against the rigid bands', the optical mass changes by no more than 8% in r²SCAN and LAK, and rises in TASK. That difference may be due to the correction for the array, rather than to the functionals."}, "run_times": ["PBEsol relaxation of a doped cell in VASP, 12 runs (28 to 63 atoms): 164 to 1,609 s each on 8 vCPUs (AMD EPYC, Intel Xeon).", "r²SCAN relaxation of a doped cell in VASP, 12 runs (28 to 112 atoms): 252 to 11,272 s each on 32 vCPUs (AMD EPYC, Intel Xeon).", "r²SCAN relaxation of a doped cell in VASP, 2 runs (28 atoms): 1,656 to 2,009 s each on 16 vCPUs (AMD EPYC).", "r²SCAN bands of the doped cell in VASP (112 atoms): 1,425 s on 32 vCPUs (AMD EPYC).", "r²SCAN bands of the undoped cell in VASP (112 atoms): 1,298 s on 32 vCPUs (AMD EPYC).", "r²SCAN bands of the undoped cell with carriers in a uniform background in VASP (112 atoms): 1,754 s on 32 vCPUs (AMD EPYC).", "TASK bands of the doped cell in VASP (112 atoms): 3,202 s on 32 vCPUs (AMD EPYC).", "TASK bands of the undoped cell in VASP (112 atoms): 2,942 s on 32 vCPUs (AMD EPYC).", "TASK bands of the undoped cell with carriers in a uniform background in VASP (112 atoms): 4,669 s on 32 vCPUs (AMD EPYC).", "LAK bands of the doped cell in VASP (112 atoms): 1,625 s on 32 vCPUs (AMD EPYC).", "LAK bands of the undoped cell in VASP (112 atoms): 1,909 s on 32 vCPUs (AMD EPYC).", "LAK bands of the undoped cell with carriers in a uniform background in VASP (112 atoms): 1,842 s on 32 vCPUs (AMD EPYC).", "r²SCAN stress of the doped cell in VASP (112 atoms): 2,034 s on 32 vCPUs (AMD EPYC).", "r²SCAN stress of the undoped cell in VASP (112 atoms): 1,818 s on 32 vCPUs (AMD EPYC)."]}